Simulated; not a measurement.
{"formula": "LaTiSb3", "space_group": "Pbcm", "property": "Bader charges", "method": {"name": "r²SCAN+rVV10, with Bader's analysis of the density", "program": "our DFT code", "known_error": "In our tests on over 100 crystals, our DFT code's and VASP's mean charges of an element differed by 0.01 e in the median, and by about 0.3 e at most, in perchlorates, where our DFT code's match a calculation with all the electrons."}, "notes": ["Sites are numbered by element in the order of the structure's list, and are given only where an element's atoms differ by 0.05 e or more.", "A Bader charge is not an oxidation state: in a salt it's usually smaller, and in an alloy it also counts how the atoms share the space.", "Our own script averages the atoms' charges, and gives any maximum of the density on a bond between two like atoms of a non-metal or metalloid to those atoms.", "Electrons between the atoms, as in an electride, count as an atom's unless the density has a maximum there.", "The values leave out spin–orbit coupling."], "structure": {"cell": {"a": 13.593, "b": 6.316, "c": 6.19}, "sites": [["La", "4d", 0.1872, 0.0074, 0.25], ["Ti", "4c", 0.5853, 0.25, 0], ["Sb", "4c", 0.9981, 0.25, 0], ["Sb", "4d", 0.2801, 0.5111, 0.25], ["Sb", "4d", 0.4287, 0.1083, 0.25]], "relaxed_in": "r²SCAN+rVV10", "starting_structure": "a calculated one from the Alexandria database"}, "values": {"mean_charges_e": {"La": 1.5, "Ti": 1.23, "Sb": -0.91}, "charges_of_unlike_sites_e": {"Sb1": -0.61, "Sb2": -1.2, "Sb3": -0.92}, "mean_basin_volumes_Å3": {"La": 23.3, "Ti": 11.7, "Sb": 32.6}}, "ground_state": {"method": "r²SCAN+rVV10", "program": "our DFT code", "energy_above_hull_meV_per_atom": 6, "magnetic_order": "none"}, "run_times": {"this_property": ["Our DFT code, r²SCAN+rVV10 single point with Bader charges (20 atoms, 168 k-points): 44 s on 16 vCPUs (Intel Xeon)."]}}